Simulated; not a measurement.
{"formula": "Ba5RhAg", "space_group": "P2_1/m", "property": "Bader charges", "method": {"name": "r²SCAN, with Bader's analysis of the density", "program": "our DFT code", "known_error": "In our tests on over 100 crystals, our DFT code's and VASP's mean charges of an element differed by 0.01 e in the median, and by about 0.3 e at most, in perchlorates, where our DFT code's match a calculation with all the electrons."}, "notes": ["Sites are numbered by element in the order of the structure's list, and are given only where an element's atoms differ by 0.05 e or more.", "A Bader charge is not an oxidation state: in a salt it's usually smaller, and in an alloy it also counts how the atoms share the space.", "Our own script averages the atoms' charges, and gives any maximum of the density on a bond between two like atoms of a non-metal or metalloid to those atoms.", "Electrons between the atoms, as in an electride, count as an atom's unless the density has a maximum there."], "values": {"mean_charges_e": {"Ba": 0.72, "Rh": -1.89, "Ag": -1.73}, "charges_of_unlike_sites_e": {"Ba1": 0.5, "Ba2": 0.74, "Ba3": 0.81, "Ba4": 0.86, "Ba5": 0.71}, "mean_basin_volumes_Å3": {"Ba": 46.2, "Rh": 44.0, "Ag": 53.2}}, "structure": {"cell": {"a": 10.316, "b": 4.718, "c": 13.504, "beta": 92.05}, "sites": [["Ba", "2e", 0.0266, 0.25, 0.3552], ["Ba", "2e", 0.3235, 0.25, 0.7102], ["Ba", "2e", 0.3597, 0.25, 0.1615], ["Ba", "2e", 0.6464, 0.25, 0.5616], ["Ba", "2e", 0.8607, 0.25, 0.0653], ["Rh", "2e", 0.5044, 0.25, 0.3393], ["Ag", "2e", 0.9345, 0.25, 0.8208]], "relaxed_in": "r²SCAN", "starting_structure": "a calculated one from the Alexandria database"}, "ground_state": {"method": "r²SCAN", "program": "our DFT code", "energy_above_hull_meV_per_atom": 59, "magnetic_order": "none"}, "run_times": {"this_property": ["Our DFT code, r²SCAN single point with Bader charges (14 atoms, 144 k-points): 31 s on 16 vCPUs (AMD EPYC)."]}}